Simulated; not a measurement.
{"formula": "Nb3O7F", "space_group": "Cmmm", "property": "relaxed structure and formation energy", "method": {"name": "r²SCAN", "program": "dft", "known_error": "On oxides and halides in our tests, it missed measured formation enthalpies by 0.07 eV per atom and volumes by 1% on average. Its competing phases and elements may have used any of our builds. Put on one zero, their energies agreed within 0.13 meV per atom in nine of ten, but about one magnetic run in fifty ended in another state."}, "notes": ["A learned potential took the relaxation's first steps, and DFT finished it. No distortion of lower symmetry was looked for, except any that an order of spins or orbitals brings, so the crystal may be unstable against one.", "The hull is built from a list of measured and predicted phases of these elements, in the same method. Most of those were relaxed by a learned potential and then loosely by DFT, which in a few left the potential's cell as it was.", "In our tests the cohesive energies of 22 transition metals missed by 0.4 eV per atom on average, and a compound carries its elements' errors in proportion.", "A label such as Nb1 counts that element's sites, in the structure's order.", "The formation energy is relative to bcc Nb, O₂ molecules and F₂ molecules.", "The relaxed crystal is itself among the listed phases, one from the Materials Project.", "The gap in r²SCAN is typically 20 to 30% too narrow, by our tests."], "structure": {"cell": {"a": 3.836, "b": 20.79, "c": 3.923}, "sites": [["Nb", "2a", 0, 0, 0], ["Nb", "4i", 0, 0.184, 0], ["O", "2b", 0.5, 0, 0], ["O", "4i", 0, 0.0928, 0], ["O", "4i", 0, 0.2904, 0], ["O", "4j", 0, 0.1844, 0.5], ["F", "2d", 0, 0, 0.5]], "relaxed_in": "r²SCAN", "before_relaxation": {"source": "a calculated one from the Materials Project", "space_group": "Cmmm", "cell": {"a": 3.901, "b": 21.081, "c": 3.989}, "sites": [["Nb", "2a", 0, 0, 0], ["Nb", "4i", 0, 0.1845, 0], ["O", "2b", 0.5, 0, 0], ["O", "4i", 0, 0.0931, 0], ["O", "4i", 0, 0.2907, 0], ["O", "4j", 0, 0.1855, 0.5], ["F", "2d", 0, 0, 0.5]]}}, "values": {"formation_energy_eV_per_atom": -2.889, "energy_above_hull_meV_per_atom": 76, "cohesive_energy_eV_per_atom": 6.53, "band_gap_eV": 1.27, "gap_is_direct": false, "least_direct_gap_eV": 1.86, "density_g_per_cm3": 4.35, "volume_Å3_per_atom": 14.22, "magnetic_order": "none", "dimensions_of_bonding": 3, "is_polar": false, "nearest_neighbours_Å": {"Nb–O": 1.9, "Nb–F": 1.96}, "neighbours": {"Nb1": "4 O (2 at 1.92 and 2 at 1.93 Å) and 2 F at 1.96 Å [NbO₄F₂ octahedron]", "Nb2": "6 O at 1.90 to 2.21 Å [NbO₆ octahedron, uneven bonds, angles 74 to 106°]", "O1, O2 and O4": "2 Nb at 1.90 to 1.96 Å (180° apart)", "O3": "3 Nb (2 at 1.99 and 1 at 2.21 Å)", "F": "2 Nb at 1.96 Å (180° apart)"}, "shortest_distances_of_other_pairs_Å": {"Nb–Nb": 3.35}, "lowest_mixture_of_other_formulas": [{"formula": "Nb2O5", "space_group": "C2/c", "share_of_atoms": 0.636, "formation_energy_eV_per_atom": -2.889, "structure_is_from": "the Materials Project"}, {"formula": "NbO2F", "space_group": "P3_121", "share_of_atoms": 0.364, "formation_energy_eV_per_atom": -3.098, "structure_is_from": "our own calculations"}], "energy_above_that_mixture_meV_per_atom": 76}, "measured": ["Measured: band gap 3.39 eV (powder, UV-Vis diffuse reflectance).", "Measured: density 4.37 g/cm³ (orthorhombic, calculated from X-ray cell)."], "notes_on_the_results": {"notes": ["Through its 4 O and 2 F, Nb1 shares corners with 6 Nb (Nb–O/F–Nb 180°). Through its 6 O, Nb2 shares edges with 2 Nb, and corners with 5 Nb (Nb–O–Nb 149 to 180°).", "Another structure of this formula, one built by analogy with a form of Np₃O₇F, in space group Cm, lies 75 meV per atom below the crystal. That structure has a formation energy of −2.963 eV per atom and 12.3 Å³ per atom, and is listed with 11 atoms in its primitive cell. On its own mesh of k-points, that structure's gap is 3.0 eV in r²SCAN.", "No lower state came from starting with parallel or opposed spins.", "The band gap is indirect, from the zone-boundary point k = (0.5, 0.5, 0.5) to the zone-boundary point k = (0, 1, 0). The least direct gap lies at Γ. Here k is in the reciprocal axes of the conventional cell."]}, "run_times": {"relaxation_and_ground_state": ["The learned potential PET-MAD, first guess at the structure, which DFT may not use (11 atoms): 13 s on 4 vCPUs (AMD EPYC).", "r²SCAN single point, 4 runs (11 atoms): from 4 s (40 k-points, light settings) to 13 s (60 k-points, spin-polarised) on 4 vCPUs, summing to 35 s.", "r²SCAN relaxation (11 atoms, 60 k-points, 6 steps): 11 s on 4 vCPUs (AMD EPYC).", "r²SCAN single point with band energies, 2 runs (11 atoms, 60 k-points): 7 s (bands at 23 k-points) and 10 s (bands at 99 k-points) on 4 vCPUs (AMD EPYC).", "Together these used 5.1 vCPU-minutes."]}}